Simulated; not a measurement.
{"formula": "YSbS", "space_group": "P4/nmm", "property": "optical response and colour of a metal", "method": {"name": "r²SCAN", "program": "dft", "known_error": "In our tests on 21 metals, its reflectance near 633 nm missed the measured one by 4 percentage points in the median, but by 19 to 28 in copper, TiN and AuAl₂, and in an earlier test by 38 in VN."}, "notes": ["The spectrum is that of independent particles, without local fields or spin–orbit coupling. The free electrons' damping isn't calculated, but taken as 0.1 eV. The transitions between bands are smeared by 0.1 eV, and their lifetimes, which would smooth peaks and dips, are left out.", "The lowest plasmon is taken as the first energy at which ε₁ rises through zero with an ε₂ under 2, or under 5 if that zero is sharp. The strongest peak of energy loss can lie far higher. Over 8 eV ε₁ often grazes zero, so the plasmon can be many eV wide, and another zero could have counted. Its energy hasn't been tested against measurement."], "structure": {"origin_choice": 2, "cell": {"a": 4.07, "c": 8.654}, "sites": [["Y", "2c", 0.25, 0.25, 0.3076], ["Sb", "2a", 0.75, 0.25, 0], ["S", "2c", 0.25, 0.25, 0.6251]], "relaxed_in": "r²SCAN", "starting_structure": "a calculated one from the Alexandria database"}, "values": {"unscreened_plasma_energy_of_free_electrons_eV": 5.02, "least_unscreened_plasma_energy_over_polarisations_eV": 0.35, "polarisation_of_plasmon_and_onset": "across c", "lowest_plasmon_eV": 16.71, "interband_onset_eV": null, "reflectance_percent": {"450 nm": 41, "550 nm": 38, "633 nm": 45, "650 nm": 48}, "permittivity_at_633_nm": {"ε1": 1.3, "ε2": 6.3}, "dip_in_reflectance": {"wavelength_nm": 560, "reflectance_percent": 37}, "interband_ε2": {"0.5 eV": 0.71, "0.75 eV": 0.73, "1 eV": 2.0, "1.25 eV": 5.3, "1.5 eV": 13, "2 eV": 6.0, "3 eV": 6.3, "5 eV": 8.8}, "colour_CIELAB": {"L*": 69, "a*": 4, "b*": -2, "C*": 4}, "sunlight_absorbed_by_an_opaque_piece_percent": 49, "daylight_through_a_10_nm_film_percent": 43, "width_of_hyperbolic_range_eV": 0.92, "absorption_of_a_small_sphere_in_water_um2_per_um3": {"400 to 700 nm": 21, "700 to 1350 nm": 6.4}, "mean_interband_ε2_from_800_to_2500_nm": 4.1}, "ground_state": {"method": "r²SCAN", "program": "dft", "energy_above_hull_meV_per_atom": 47, "magnetic_order": "none"}, "notes_on_the_results": {"notes": ["A reflectance is a flat surface's at normal incidence, and the colour is that of its mirror reflection in daylight. They and ε are means over polarisations. The film is free-standing, and the sunlight is AM1.5G. The sphere is far smaller than the wavelength, and a value for a range is a mean over photon energy. The dip is the lowest clear local minimum from 390 to 750 nm, and its place is only rough.", "The crystal is so anisotropic that the film is calculated from the whole tensor of ε, and not from its mean. The film's value is the daylight that passes through flat grains which are much wider than the wavelength, averaged over all their orientations, for unpolarised light that falls face on. A single crystal 10 nm thick would pass 39 to 47%, depending on its orientation. A film whose grains are far smaller than its thickness would pass 44%, by Bruggeman's effective medium. We haven't tested either model of the grains against a measured film, and grains of a size between them can give a value outside both.", "The free electrons' plasma energy is 5.02 eV (6.1 across c and 0.4 along c). The plasmon is given for light polarised across c, where the crystal conducts best. That polarisation's ε₁ first rises through zero at 2.20 eV, but with an ε₂ of 8.6 that is too damped to count as a plasmon. The lowest zero that is sharp, or has little loss, is the plasmon at 16.71 eV.", "Up to 8 eV, the mean ε₂ of the transitions between bands has local peaks of 13 at 1.5 eV, 9.4 at 2.5 eV and 11 at 4.5 eV. For light polarised across c, the ε₂ of the transitions between bands is already over 1 at 0.3 eV, the lowest energy that is looked at, so no onset is given. But it falls under 1 higher up. Counting only energies below 5 eV, it stays there longest from 0.51 eV, and that stretch ends at 1.14 eV. A clear window, in which it stays under 1 just above the plasmon, is looked for only where the plasmon lies under 5 eV.", "At 633 nm, by axis, ε is −4.0 + 7.4i across c and 12 + 4.2i along c. Depending on the polarisation, it reflects 52% across c and 32% along c, a contrast of 20 points.", "Between 0.5 and 5 eV, a small sphere of it in water absorbs with its most prominent peak at 2.86 eV, where its cross-section for each volume is 31 μm² per μm³ and ε is −1.1 + 6.1i for the polarisation that absorbs most. By 5 eV that cross-section has risen further, to 48. The sphere's plasmon needs ε₁ near −3.5 and a small ε₂.", "From 0.3 eV, the lowest energy that is looked at, to 1.22 eV the crystal is hyperbolic: ε₁ is negative for one polarisation and positive for another, and in both larger in size than ε₂. The loss matters least at 0.77 eV, where ε is −59 + 8.3i across c and 17 + 2.3i along c. Its upper end is set by the negative ε₁, and just beyond it ε is −6.2 + 6.4i across c."]}, "run_times": {"this_property": ["r²SCAN single point with independent-particle optics (6 atoms, 432 k-points, 84 bands, k·p interpolation between the k-points): 43 s on 4 vCPUs (AMD EPYC)."]}}